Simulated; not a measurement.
{"formula": "CaAl9ZrO15(BO3)", "space_group": "P6_3/m", "property": "band gap", "method": {"name": "HSE06, without phonons or spin–orbit coupling, but for the values that name the coupling", "program": "dft"}, "notes": ["Whether the gap is direct is left open, since the calculated cell is nearly 3 copies of a smaller one, whose bands it folds together."], "structure": {"cell": {"a": 8.723, "c": 8.463}, "sites": [["Ca", "2b", 0, 0, 0], ["Al", "6h", 0.005, 0.3371, 0.25], ["Al", "12i", 0.0182, 0.3614, 0.5782], ["Zr", "2c", "1/3", "2/3", 0.25], ["B", "2d", "2/3", "1/3", 0.25], ["O", "6h", 0.1098, 0.781, 0.25], ["O", "6h", 0.5525, 0.3987, 0.25], ["O", "12i", 0.1071, 0.8071, 0.5821], ["O", "12i", 0.118, 0.5229, 0.0927]], "relaxed_in": "r²SCAN", "starting_structure": "a calculated one from the Materials Project"}, "values": {"band_gap_eV": 6.68, "gap_type": null, "least_direct_gap_eV": null, "band_gap_with_spin_orbit_eV": 6.68}, "ground_state": {"method": "r²SCAN", "program": "dft", "energy_above_hull_meV_per_atom": 0, "band_gap_eV": 5.46, "magnetic_order": "none"}, "notes_on_the_results": {"notes": ["Spin–orbit coupling doesn't change the gap in r²SCAN on this structure, and so is taken not to change HSE06's.", "The remaining notes are on the crystal's structure and ground state.", "The crystal's relaxation began in space group P6_3 with 60 atoms in the primitive cell, and ended within 0.03 Å of the higher symmetry of space group P6_3/m."], "on_the_method": {"known_error": "In our tests on 19 crystals other than halides to which it gave over 6 eV, HSE06 missed the measured gap, mostly an edge of absorption, by 0.65 eV on average, and was usually too narrow."}}, "run_times": {"this_property": ["HSE06 single point with band energies (60 atoms, 3×3×3 k-mesh, bands at 4 k-points): 46 s on 32 vCPUs (AMD EPYC).", "r²SCAN+SOC single point with band energies (60 atoms, 3×3×3 k-mesh, with a search for the band edges over many further k-points): 48 s on 16 vCPUs (AMD EPYC).", "Together these used 37 vCPU-minutes.", "Of these, the runs added for a study of the band edges with spin–orbit coupling (methods run: r²SCAN+SOC) used 13 vCPU-minutes.", "A calculation may also rest on runs that weren't added for it."]}}